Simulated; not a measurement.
{"step": "Rh(EtCp)(chd)* → Rh(EtCp)* + chd*", "covered_by": "CO*, 12 in the cell, or 7.6 a nm²", "abbreviations": {"EtCp": "ethylcyclopentadienyl, C7H9", "chd": "1,3-cyclohexadiene, C6H8"}, "face": "Rh(111)", "about": "Part of a network of reactions for the thermal atomic layer deposition of Rh on itself. The slab was cut from the crystal at rev-vdW-DF2's lattice (a = 3.811 Å), and is 6.6 Å thick, with its lowest 50% of atoms held. In rev-vdW-DF2's tests of this slab with Cl, CO and an adatom, a finer k-mesh than the energies' moved an energy of adsorption by up to 0.01 eV (0.6%), a wider cell (where the site was the same) by 0.04 eV (2.1%), and more held layers by 0.06 eV (3.0%), where the percentages are of those energies' mean size. The clean slab has no moment in rev-vdW-DF2, but r²SCAN+rVV10 has a magnetic state that is 3 meV an atom lower, which isn't used.", "method": "Plane-wave PAW DFT in our DFT code. rev-vdW-DF2 made the structures and vibrations, from starts that learned potentials proposed, and r²SCAN+rVV10, optB88-vdW and RPBE are single points on those structures. optB88-vdW is close kin to rev-vdW-DF2, so their agreement shows little. RPBE has no dispersion, so it binds large fragments too weakly, to the slab and to each other. A star marks what is adsorbed. Energies are electronic, with no zero-point energy unless they say so. PET-MAD ran with D3 dispersion. The slab is Rh100, with its lowest 50 atoms held, in a cell of 1.57 nm² by 27.5 Å, with a dipole correction. Its k-mesh is 2×2 shifted for structures and 3×3 for energies, which are extrapolated from a Gaussian smearing of 0.2 eV. Each energy had a search for lower electronic states. rev-vdW-DF2's also tested for a magnet, and the other methods have spin only where it found one. In a bond or a structure the slab's atoms are marked (s) and the layer's (l), and z is from the slab's highest atom under the layer alone. Atoms count as bonded within 1.22 times the sum of their covalent radii plus 0.1 Å, and hollows of different stacking aren't told apart. Wavenumbers are with the slab held still, so by the reduced mass the stretch of a bond to one of its atoms is too low, by up to about half where that atom is much the lighter. The layer is held still too, so the stretch of a heavy atom's bond to one of its light atoms can be several times too low. The layer's copies are spectators, and whatever the equation names is added to them. Every structure has that same count, which stay whole on the slab but are arranged anew, and its energy is taken against the layer alone, as its own search arranged it, which needn't be the lowest way. What is added can squeeze the spectators into the rest of a small cell, which can cost more than on a wide face at this coverage. Only a metal atom that is added, bare or in a complex, may bond to spectators, and not if one of its ligands is their like. Any other bond to one counts as another species, and so as another step. Whether such a layer would form, or last at a process's temperature, isn't tested here. Each reactant and product is at its lowest found, in a cell of its own with the whole layer. But Rh(EtCp)(chd)* was sought by landing the free molecule, so a lower form may lie behind a barrier. A path may pass through such a form, and the values still count from the given one.", "the_layer_alone_in_rev-vdW-DF2": {"copies_by_their_bonds": {"C to 3 Rh": 9, "C to 1 Rh": 3}}, "search": "The learned potential PET-MAD began 32 scans, tried tops in 96 further arrangements of the spectators, and refined the lowest. DFT tried 1 of its lowest paths, and a lower one may exist. Moves between sites, of the spectators too, are taken to be faster than the step.", "known_errors": ["Against 15 barriers of small molecules on Ru, Rh, Ir and NiAl, derived from measurements (three are those of functionals that match molecular beams, one of them RPBE), the mean absolute error was 0.41 eV (46% of the mean size) in rev-vdW-DF2, 0.50 (55%) in r²SCAN+rVV10, 0.35 (39%) in optB88-vdW and 0.16 (18%) in RPBE. On average rev-vdW-DF2 put the 7 from the gas 0.56 eV (77%) too low, the 5 splittings on the surface 0.29 eV (31%) too low and the 3 recombinations 0.28 eV (22%) too high. In rev-vdW-DF2, 29 differences between them of over 0.2 eV (0.87 on average) were 58% off, and 86% had the right sign. So rev-vdW-DF2 missed our pass mark (0.2 eV and 25%, with differences under 50% off and 85% right in sign). RPBE met it. Trends between faces are barely tested. No measured case had a halogen, a precursor or a large ligand, or was on Mo or a silicide.", "In all 26 whole reactions that were checked against tabulated enthalpies (of metal halides, carbonyls and RuO₄), all four methods put the way from the gaseous precursor to the film too far uphill, by a mean 1.6 to 1.9 eV a molecule (47% to 57% of the mean size). Their spread doesn't show this error, and how it's shared among the steps is unknown.", "That check is of clean faces. Among spectators only two values were checked, water's binding among O on Ru and CO's barrier to burning among O on Rh (with 0.44 of a layer, against the measured 0.5), and the mean absolute error was 0.18 eV (20% of the mean size) in rev-vdW-DF2, 0.33 (37%) in r²SCAN+rVV10, 0.18 (21%) in optB88-vdW and 0.27 (30%) in RPBE. These are too few for a pass.", "A lower arrangement may exist. A fragment that is no step's reactant has seldom had such a start.", "Of 161 random states and tops on covered faces, a search twice as long from another seed found one lower by over 0.1 eV for 29 (18%), by 1.12 eV at most, and only a higher one for 25. It found one for 1 of the 2 that had none.", "In 14 random cases with no spin in the narrower cells, VASP's r²SCAN+rVV10 gave the saddles' heights over their two ends within 0.008 eV of this program's on average (1.0% of their mean size), and 0.04 eV at worst."], "outcome": "On the lowest proposed path DFT couldn't converge this step's saddle, so the barrier is only an estimate, which may be too high or too low. The top is no stationary point: DFT relaxed it with its reacting coordinates held where PET-MAD's path was highest, and with springs on any other bond within the adsorbate that was about to part. Its distances from the slab were held too, as a first relaxation slid away from that point or was otherwise unsound. ", "in_rev-vdW-DF2": {"apart": {"Rh(EtCp)(chd)*": "C to 1 Rh (×4)"}, "at_the_top": {"bonds_to_the_slab_Å": {"C18–Rh(s)": [2.22], "C20–Rh(s)": [2.23], "C22–Rh(s)": [2.19], "C30–Rh(s)": [2.12]}, "own_bonds_Å": {"C2–C6": 1.53, "Rh1–C9": 2.2, "C6–C9": 1.49, "Rh1–C10": 2.18, "C9–C10": 1.43, "Rh1–C12": 2.17, "C10–C12": 1.44, "Rh1–C14": 2.19, "C12–C14": 1.43, "Rh1–C16": 2.17, "C9–C16": 1.45, "C14–C16": 1.43, "Rh1–C18": 2.35, "Rh1–C20": 2.19, "C18–C20": 1.47, "C20–C22": 1.45, "C22–C24": 1.51, "C24–C27": 1.52, "C18–C30": 1.49, "C27–C30": 1.53}, "bader_charge_e": 0.69, "bader_charges_e": {"Rh1": 0.5, "C2": 0.04, "C6": 0.07, "C9": -0.05, "C10": -0.08, "C12": -0.07, "C14": -0.05, "C16": -0.06, "C18": -0.22, "C20": -0.23, "C22": -0.1, "C24": 0.04, "C27": 0.04, "C30": -0.07}, "work_function_eV": {"the_layer_alone": 6.87, "with_it": 4.88}, "wavenumbers_cm-1": "22i 10 39 50 78 80 88 110 127 132 145 211 216 217 248 298 320 328 351 376 415 436 460 492 504 518 525 584 621 694 756 760 788 794 822 828 838 857 868 879 880 912 919 953 971 1001 1004 1017 1034 1037 1041 1053 1057 1108 1112 1183 1191 1210 1223 1245 1247 1289 1307 1317 1326 1330 1351 1352 1370 1379 1383 1411 1414 1442 1451 1454 2634 2636 2798 2858 2908 2950 2950 2978 2999 3011 3031 3032 3082 3129 3137 3142 3149", "to_the_nearest_spectators_Å": ["H29–O(l) 2.27", "H17–O(l) 2.30", "H23–O(l) 2.45"]}}, "notes": ["In RPBE the reactant lies above the free molecule at this structure, so barriers and rates from that state mean little there."], "doubts": ["The barrier to getting through the layer from the gas has no estimate here, and may be what limits this step."], "run_times": ["a search for a fragment's layers with the learned potential PET-MAD (162 atoms): 3,281 s on 16 vCPUs (AMD EPYC).", "anneals by molecular dynamics, and relaxations with a learned potential, and not DFT (124 atoms): 139 s on one shared H100.", "relaxations with a learned potential, and not DFT (124 atoms): 2 s on one shared H100.", "rev-vdW-DF2 relaxation of a slab in our DFT code, 4 runs (124 atoms): 182 to 451 s each on 16 vCPUs (AMD EPYC, Intel Xeon).", "rev-vdW-DF2 single point on a slab in our DFT code, with a search for lower electronic states, 3 runs (124 atoms): 228 to 2,929 s each on 16 vCPUs (Intel Xeon).", "a search for a fragment's poses with the learned potential PET-MAD (131 atoms): 1,600 s on 16 vCPUs (AMD EPYC).", "a search for a step's saddles with the learned potential PET-MAD, 2 runs (131 to 155 atoms): 6,948 to 7,270 s each on 16 vCPUs (Intel Xeon).", "a search for a fragment's poses among spectators with the learned potential PET-MAD (155 atoms): 1,085 s on 16 vCPUs (Intel Xeon).", "rev-vdW-DF2 search for a saddle and its ends in our DFT code, with the learned potential PET-MAD choosing the steps (155 atoms): 44,711 s on 16 vCPUs (Intel Xeon).", "r²SCAN+rVV10 single point on a slab in our DFT code, with a search for lower electronic states, 2 runs (124 to 155 atoms): 824 to 1,764 s each on 16 vCPUs (Intel Xeon).", "optB88-vdW single point on a slab in our DFT code, with a search for lower electronic states, 2 runs (124 to 155 atoms): 193 to 339 s each on 16 vCPUs (AMD EPYC, Intel Xeon).", "RPBE single point on a slab in our DFT code, with a search for lower electronic states, 2 runs (124 to 155 atoms): 138 to 214 s each on 16 vCPUs (Intel Xeon).", "rev-vdW-DF2 relaxation of a held top in our DFT code, with the learned potential PET-MAD choosing the steps (155 atoms): 5,168 s on 16 vCPUs (Intel Xeon).", "rev-vdW-DF2 single point on a slab in our DFT code, with a search for lower electronic states (155 atoms): 1,480 s on 32 vCPUs (Intel Xeon).", "a run of our DFT code that needed more memory, 6 runs (155 atoms): 630 to 4,544 s each on 16 vCPUs (Intel Xeon).", "rev-vdW-DF2 force constants of an adsorbate by finite differences in our DFT code, 6 runs (155 atoms): 1,625 to 2,631 s each on 32 vCPUs (AMD EPYC, Intel Xeon)."]}